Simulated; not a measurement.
{"formula": "Y2RhPtAl4", "space_group": "Amm2", "property": "electric field gradients and quadrupole couplings", "method": {"name": "r²SCAN", "program": "dft", "known_error": "These runs use's own PAW data, which differ from the ground state's."}, "notes": ["The gradients are for atoms at rest. Vzz is the tensor's principal value of largest size. A coupling is the size of eQVzz/h, for the isotope's tabulated quadrupole moment Q (Stone, IAEA, INDC(NDS)-0833, 2021). A site's number counts its element's sites in the structure's order.", "Spin–orbit coupling is left out, which can move the gradients at and beside Pt. In our tests it moved some heavy elements' by next to nothing, and Bi's in Bi₂Se₃ by over half.", "We haven't compared a gradient at Pt with measurement, so the known error doesn't cover it."], "caution": "Some of these results are doubtful; see the notes after them.", "values": {"sites": {"Y1": {"Vzz_1e21_V_per_m2": -9.02, "asymmetry": 0.74}, "Y2": {"Vzz_1e21_V_per_m2": -8.95, "asymmetry": 0.72}, "Rh": {"Vzz_1e21_V_per_m2": -1.66, "asymmetry": 0.7}, "Pt": {"Vzz_1e21_V_per_m2": 12.3, "asymmetry": 0.55, "Vzz_axis": "along a"}, "Al1": {"Vzz_1e21_V_per_m2": 2.48, "asymmetry": 0.08, "isotope": "27Al", "quadrupole_coupling_size_MHz": 8.79, "highest_NQR_line_MHz": 2.63}, "Al2": {"Vzz_1e21_V_per_m2": 2.34, "asymmetry": 0.31, "isotope": "27Al", "quadrupole_coupling_size_MHz": 8.3, "highest_NQR_line_MHz": 2.44}}}, "structure": {"cell": {"a": 7.041, "b": 4.191, "c": 10.31}, "sites": [["Y", "2a", 0, 0, 0], ["Y", "2b", 0.5, 0, 0.1294], ["Rh", "2a", 0, 0, 0.276], ["Pt", "2b", 0.5, 0, 0.8491], ["Al", "4c", 0.1932, 0, 0.7179], ["Al", "4c", 0.3028, 0, 0.4089]], "relaxed_in": "r²SCAN", "starting_structure": "a calculated one from the Open Quantum Materials Database"}, "ground_state": {"method": "r²SCAN", "program": "dft", "energy_above_hull_meV_per_atom": 25, "magnetic_order": "none"}, "notes_on_the_results": {"notes": ["By Löwdin's projections in the DFT code, Pt's d orbitals hold 8.99 electrons, and dxy + dx²−y² − (dxz + dyz)/2 − dz² is +0.02, with z along the axis of Vzz. These counts move charge from anions to cations, so they compare only between sites with like neighbours, and to about 0.03 electron. A positive imbalance makes Vzz more positive, but uneven p orbitals, which aren't counted, often outweigh it.", "The gradient at Pt is what is left of large parts that cancel.", "At Y1, Y2, Rh, Al1 and Al2, a coarser mesh of k-points may change the gradient by up to a quarter, or by 0.04 × 10²¹ V/m² where it is small."]}, "run_times": {"this_property": ["r²SCAN single point with electric field gradients (8 atoms, 2,700 k-points): 86 s on 4 vCPUs (Intel Xeon).", "r²SCAN single point with electric field gradients on a coarser k-mesh as a check (8 atoms, 1,344 k-points): 92 s on 4 vCPUs (Intel Xeon).", "r²SCAN single point (8 atoms, 576 k-points): 37 s on 4 vCPUs (AMD EPYC).", "Together these used 14 vCPU-minutes."]}}